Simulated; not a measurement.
{"formula": "Ac2CoMnO6", "space_group": "Fm-3m", "property": "refractive index and optical absorption", "method": {"name": "r²SCAN+U by independent particles, moved to HSE06's gap, without excitons, local fields, phonons or spin–orbit coupling", "program": "dft", "known_error": "We have no test on magnets, and in our tests on 54 other crystals with direct gaps over 1.2 eV, it missed the refractive index measured below the gap by 3% on average."}, "notes": ["In a magnet one shift for all transitions is crude, and those within an ion's own shell, which colour many such crystals, are missing. Its magnetic order, with its orbitals, has less symmetry than the given structure, and so adds to any difference between polarisations. Domains, or warmth, would average that part out.", "The onsets share the error of HSE06's gap. In our tests on 44 magnetic insulators of 3d metals, HSE06 missed the measured gap, mostly an edge of absorption, by 0.7 eV on average, and was usually too wide.", "Coordinates of k are in the reciprocal axes of the conventional cell.", "The remaining notes are on the crystal's structure and ground state.", "In our tests on oxides, the gap in r²SCAN with a U missed measured ones by 0.5 eV on average, and was about as often too wide as too narrow.", "r²SCAN+U can choose the wrong magnetic order, or give one to a crystal that really has none."], "caution": "Some of these results are doubtful; see the notes after them.", "values": {"refractive_index_at_long_wavelengths": 2.45, "electronic_permittivity": 5.99, "refractive_index_at_589_nm": 2.69, "abbe_number": null, "onset_of_direct_absorption_at_1_per_μm_eV": 2.98, "onset_above_band_gap_eV": 0.93, "onset_of_direct_absorption_at_10_per_μm_eV": 2.98, "direct_absorption_at_589_nm_per_μm": 0, "efficiency_of_an_ideal_solar_cell_0.5_μm_thick_by_direct_absorption_percent": 3.1}, "structure": {"cell": {"a": 7.883}, "sites": [["Co", "4a", 0, 0, 0], ["Mn", "4b", 0.5, 0.5, 0.5], ["Ac", "8c", 0.25, 0.25, 0.25], ["O", "24e", 0.2581, 0, 0]], "relaxed_in": "r²SCAN+U (U = 2.3 eV on Co and 1.7 eV on Mn)", "starting_structure": "a calculated one from the Alexandria database"}, "ground_state": {"method": "r²SCAN+U", "program": "dft", "energy_above_hull_meV_per_atom": 0, "magnetic_order": "ferromagnetic"}, "notes_on_the_results": {"notes": ["Every transition is moved up by 0.89 eV, which makes the least direct gap 2.98 eV, as in HSE06. The band gap in HSE06 is 2.05 eV, and without phonons nothing is absorbed between the two.", "The transition across r²SCAN+U's least direct gap, at a point near k = (0.6, 0.34, 0), is allowed: its Kane energy 2|p|²/m is 2.00 eV, as a mean over polarisations.", "Up to 10 eV, the mean ε₂, smoothed by 0.1 eV, has peaks of 11 at 3.1 eV, 3.7 at 6.0 eV and 6.7 at 8.8 eV.", "The mean index rises by 0.3131 from 656 to 486 nm, for an Abbe number of 5.4, which doesn't count, since with phonons the crystal would absorb some of that light across its indirect gap.", "Sunlight (AM1.5G) offers 13.5 mA/cm² above the band gap of 2.05 eV, of which a film 500 nm thick on a mirror, with no reflection at its front, absorbs 2.0 by direct transitions. With only the radiative loss of a perfect absorber with that gap, a film's efficiency would be 3.1%. With so indirect a gap a real film also absorbs with a phonon's help, as silicon does, and could be far more efficient.", "The order of its spins splits polarisations that the given structure makes alike, so the spread of the onsets is unsure, and the birefringence may owe something to that order."]}, "run_times": {"this_property": ["HSE06 single point with band energies (10 atoms, 4×4×4 k-mesh, bands at 4 k-points, spin-polarised): 21 s on 16 vCPUs (AMD EPYC).", "r²SCAN+U single point with independent-particle optics, 2 runs (10 atoms, 8×8×8 k-mesh, spin-polarised): 70 s (1 k-point for the optics, 49 empty bands) and 28 min (63 empty bands, k·p interpolation between the k-points) on 4 vCPUs (AMD EPYC).", "Together these used 2.0 vCPU-hours."]}}